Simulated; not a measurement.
{"formula": "HgPbP14", "space_group": "Pnma", "property": "Bader charges", "method": {"name": "r²SCAN, with Bader's analysis of the density", "program": "our DFT code", "known_error": "In our tests on over 100 crystals, our DFT code's and VASP's mean charges of an element differed by 0.01 e in the median, and by about 0.3 e at most, in perchlorates, where our DFT code's match a calculation with all the electrons."}, "notes": ["Sites are numbered by element in the order of the structure's list, and are given only where an element's atoms differ by 0.05 e or more.", "A Bader charge is not an oxidation state: in a salt it's usually smaller, and in an alloy it also counts how the atoms share the space.", "Our own script averages the atoms' charges, and gives any maximum of the density on a bond between two like atoms of a non-metal or metalloid to those atoms.", "The values leave out spin–orbit coupling."], "caution": "The crystal's structure or ground state is in some doubt; see the notes after the results.", "structure": {"cell": {"a": 13.229, "b": 9.874, "c": 11.041}, "sites": [["Hg", "4c", 0.1851, 0.25, -0.0004], ["Pb", "4c", 0.3256, 0.25, 0.5917], ["P", "4c", 0.0279, 0.25, 0.8395], ["P", "4c", 0.0887, 0.25, 0.3936], ["P", "4c", 0.3276, 0.25, 0.8464], ["P", "4c", 0.4502, 0.25, 0.2233], ["P", "8d", 0.0249, 0.5766, 0.8472], ["P", "8d", 0.0799, 0.5784, 0.4107], ["P", "8d", 0.0598, 0.0831, 0.7128], ["P", "8d", 0.1387, 0.0484, 0.1357], ["P", "8d", 0.1788, 0.0771, 0.326]], "relaxed_in": "r²SCAN", "starting_structure": "a measured one from the Crystallography Open Database"}, "values": {"mean_charges_e": {"Hg": 0.27, "Pb": 0.82, "P": -0.08}, "charges_of_unlike_sites_e": {"P1": -0.25, "P2": -0.05, "P3": -0.21, "P4": -0.03, "P5": -0.04, "P6": 0.0, "P7": -0.02, "P8": -0.19, "P9": -0.02}, "mean_basin_volumes_Å3": {"Hg": 26.1, "Pb": 29.3, "P": 21.8}}, "ground_state": {"method": "r²SCAN", "program": "our DFT code", "energy_above_hull_meV_per_atom": 0, "magnetic_order": "none"}, "notes_on_the_results": {"notes": ["The remaining notes are on the crystal's structure and ground state.", "The crystal's relaxation moved far from the starting structure.", "Its volume ends 6% larger than in the measured structure from which it began, which is beyond the usual error.", "Spin–orbit coupling narrows the gap in r²SCAN little, if at all. In our tests on such compounds of Pb, Bi or Po, that gap was typically 20 to 30% narrower than HSE06's, which may itself be too wide."]}, "run_times": {"this_property": ["Our DFT code, r²SCAN single point with Bader charges (64 atoms, 36 k-points): 42 s on 16 vCPUs (AMD EPYC)."]}}